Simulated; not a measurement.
{"formula": "Ni5Pd3", "space_group": "P4/mmm", "property": "band gap", "method": {"name": "HSE06, without phonons or spin–orbit coupling", "program": "dft", "known_error": "In our tests HSE06 closed several narrow gaps, of up to 0.3 eV, and an optical one of 0.75 eV. A zero can also be false where the real crystal has a lower symmetry."}, "notes": ["The remaining notes are on the crystal's structure and ground state.", "r²SCAN can give a metal moments that are too large, or that the real one lacks, and can choose the wrong order."], "caution": "The crystal's structure or ground state is in some doubt; see the notes after the results.", "structure": {"cell": {"a": 2.633, "c": 14.163}, "sites": [["Ni", "1a", 0, 0, 0], ["Ni", "2g", 0, 0, 0.2229], ["Ni", "2h", 0.5, 0.5, 0.1129], ["Pd", "1b", 0, 0, 0.5], ["Pd", "2h", 0.5, 0.5, 0.3507]], "relaxed_in": "r²SCAN", "starting_structure": "a calculated one from the Alexandria database"}, "values": {"band_gap_eV": 0.0}, "ground_state": {"method": "r²SCAN", "program": "dft", "energy_above_hull_meV_per_atom": 48, "band_gap_eV": 0.0, "magnetic_order": "ferromagnetic", "kind_of_order_is_decided_in_this_method": false}, "notes_on_the_results": {"notes": ["Neither spin has a gap at the Fermi level in HSE06.", "The remaining notes are on the crystal's structure and ground state.", "The magnetic order is undecided, since the lowest states are too close to rank with confidence."]}, "run_times": {"this_property": ["HSE06 single point with band energies (8 atoms, 162 k-points, bands at 11 k-points, spin-polarised): 17 min on 16 vCPUs (AMD EPYC).", "HSE06 single point, with its SCF unconverged, 2 runs (8 atoms, 162 k-points, spin-polarised): 64 s to 2.1 min each on 16 vCPUs (AMD EPYC).", "Together these used 5.5 vCPU-hours."]}}